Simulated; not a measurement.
{"series": "On MgF₂(110), one Mg atom takes one NMe₂ after another", "what_changes": "their number", "about": "These values are gathered from the members' own records, and the series may have further members that aren't given here. A pair of members is compared in the methods that have both. The methods disagree on it if two put it in opposite orders, each by more than any stated margin, and it's otherwise too close to tell if one is within that margin. Signs are counted likewise. A percentage is null where the mean size is within the margin. Agreement between methods doesn't show that they're right.", "quantities": [{"quantity": "the energy to take up the last ligand from its acid, in eV", "methods_and_checks": ["A model of a step in thermal atomic layer etching. Materials and reagents are varied systematically, so this pair needn't be a known or workable etch. Each value is the energy of its equation's right side less the left, so a large positive one is a very unfavourable step. What isn't in square brackets is a gas. Each gas is the one written molecule, though some would condense or form dimers, as those of Al and Ga do strongly. Plane-wave PAW DFT, with no zero-point terms. Learned potentials proposed the structures, r²SCAN+rVV10 converged them, and any other method is a single point on those. RPBE has no dispersion term, so can put a state that dispersion binds, as it does a large adsorbed molecule, far too high. This sort missed our check against the temperatures at which chlorosilanes and TiCl₄ begin to etch fluoride powders, which tests only an order. Over 17 cases, the energy of an atom's whole removal from one flat face in r²SCAN+rVV10 put 28 of 38 like pairs (74%) in the measured order, where the mark was 75% and chance gives 50%. Those cases rest on seven slabs, and no other ligand or sort of surface was tested. With two or more ligands on the atom, one search alone can miss a far lower form. "], "members": [{"member": "1", "note": "[surface] + HNMe₂ → [Mg with 1 NMe₂] + HF. NMe₂ is dimethylamide.", "r²SCAN+rVV10": 2.5, "HSE06-D3(BJ)": 2.39, "rev-vdW-DF2": 2.43, "RPBE": 2.93, "ωB97M-V": 2.42}, {"member": "2", "note": "[Mg with 1 NMe₂] + HNMe₂ → [Mg with 2 NMe₂] + HF. With 2 NMe₂, the Mg atom has moved 3.4 Å from its site, and is already partly removed. NMe₂ is dimethylamide. By a learned potential, the surface with 2 NMe₂ on its Mg atom and 2 F fewer is metastable by about 0.8 eV.", "r²SCAN+rVV10": 2.63, "HSE06-D3(BJ)": 2.43, "rev-vdW-DF2": 2.44, "RPBE": 2.62, "ωB97M-V": 2.54}], "agreement": {"margin": 0.03, "all methods but RPBE": {"on_each_member's_sign": {"agree": 2, "disagree": 0}, "on_each_pair's_order": {"agree": 0, "disagree": 0, "too_close_to_tell": 1}}, "all methods": {"on_each_member's_sign": {"agree": 2, "disagree": 0}, "on_each_pair's_order": {"agree": 0, "disagree": 1}}, "HSE06-D3(BJ) against r²SCAN+rVV10": {"on_each_member's_sign": {"agree": 2, "disagree": 0}, "on_each_pair's_order": {"agree": 1, "disagree": 0}, "mean_difference": -0.155, "mean_absolute_difference_as_percent_of_the_mean_size": 6.0, "mean_absolute_difference_in_changes_between_members_as_percent_of_their_mean_size": 69.2}, "rev-vdW-DF2 against r²SCAN+rVV10": {"on_each_member's_sign": {"agree": 2, "disagree": 0}, "on_each_pair's_order": {"agree": 0, "disagree": 0, "too_close_to_tell": 1}, "mean_difference": -0.13, "mean_absolute_difference_as_percent_of_the_mean_size": 5.1, "mean_absolute_difference_in_changes_between_members_as_percent_of_their_mean_size": 92.3}, "ωB97M-V against r²SCAN+rVV10": {"on_each_member's_sign": {"agree": 2, "disagree": 0}, "on_each_pair's_order": {"agree": 1, "disagree": 0}, "mean_difference": -0.085, "mean_absolute_difference_as_percent_of_the_mean_size": 3.3, "mean_absolute_difference_in_changes_between_members_as_percent_of_their_mean_size": 7.7}, "RPBE against r²SCAN+rVV10": {"on_each_member's_sign": {"agree": 2, "disagree": 0}, "on_each_pair's_order": {"agree": 0, "disagree": 1}, "mean_difference": 0.21, "mean_absolute_difference_as_percent_of_the_mean_size": 8.6, "mean_absolute_difference_in_changes_between_members_as_percent_of_their_mean_size": 338.5}}}, {"quantity": "the energy for the atom to leave with its ligands, in eV", "methods_and_checks": ["A model of a step in thermal atomic layer etching. Materials and reagents are varied systematically, so this pair needn't be a known or workable etch. Each value is the energy of its equation's right side less the left, so a large positive one is a very unfavourable step. What isn't in square brackets is a gas. Each gas is the one written molecule, though some would condense or form dimers, as those of Al and Ga do strongly. Plane-wave PAW DFT, with no zero-point terms. Learned potentials proposed the structures, r²SCAN+rVV10 converged them, and any other method is a single point on those. RPBE has no dispersion term, so can put a state that dispersion binds, as it does a large adsorbed molecule, far too high. This sort missed our check against the temperatures at which chlorosilanes and TiCl₄ begin to etch fluoride powders, which tests only an order. Over 17 cases, the energy of an atom's whole removal from one flat face in r²SCAN+rVV10 put 28 of 38 like pairs (74%) in the measured order, where the mark was 75% and chance gives 50%. Those cases rest on seven slabs, and no other ligand or sort of surface was tested. With two or more ligands on the atom, one search alone can miss a far lower form. "], "members": [{"member": "1", "note": "[Mg with 1 NMe₂] → [vacancy] + MgF(NMe₂). In r²SCAN+rVV10 the vacancy can heal by 1.0 eV.", "r²SCAN+rVV10": 5.17, "HSE06-D3(BJ)": 4.94, "rev-vdW-DF2": 4.39, "RPBE": 2.87, "ωB97M-V": 4.96}, {"member": "2", "note": "[Mg with 2 NMe₂] → [vacancy] + Mg(NMe₂)₂. With 2 NMe₂, the Mg atom has moved 3.4 Å from its site, and is already partly removed. By a learned potential, the surface with 2 NMe₂ on its Mg atom and 2 F fewer is metastable by about 0.8 eV. In r²SCAN+rVV10 the vacancy can heal by 1.0 eV.", "r²SCAN+rVV10": 4.0, "HSE06-D3(BJ)": 3.91, "rev-vdW-DF2": 3.37, "RPBE": 1.7, "ωB97M-V": 3.87}], "agreement": {"margin": 0.03, "all methods but RPBE": {"on_each_member's_sign": {"agree": 2, "disagree": 0}, "on_each_pair's_order": {"agree": 1, "disagree": 0}}, "all methods": {"on_each_member's_sign": {"agree": 2, "disagree": 0}, "on_each_pair's_order": {"agree": 1, "disagree": 0}}, "HSE06-D3(BJ) against r²SCAN+rVV10": {"on_each_member's_sign": {"agree": 2, "disagree": 0}, "on_each_pair's_order": {"agree": 1, "disagree": 0}, "mean_difference": -0.16, "mean_absolute_difference_as_percent_of_the_mean_size": 3.5, "mean_absolute_difference_in_changes_between_members_as_percent_of_their_mean_size": 12.0}, "rev-vdW-DF2 against r²SCAN+rVV10": {"on_each_member's_sign": {"agree": 2, "disagree": 0}, "on_each_pair's_order": {"agree": 1, "disagree": 0}, "mean_difference": -0.705, "mean_absolute_difference_as_percent_of_the_mean_size": 15.4, "mean_absolute_difference_in_changes_between_members_as_percent_of_their_mean_size": 12.8}, "ωB97M-V against r²SCAN+rVV10": {"on_each_member's_sign": {"agree": 2, "disagree": 0}, "on_each_pair's_order": {"agree": 1, "disagree": 0}, "mean_difference": -0.17, "mean_absolute_difference_as_percent_of_the_mean_size": 3.7, "mean_absolute_difference_in_changes_between_members_as_percent_of_their_mean_size": 6.8}, "RPBE against r²SCAN+rVV10": {"on_each_member's_sign": {"agree": 2, "disagree": 0}, "on_each_pair's_order": {"agree": 1, "disagree": 0}, "mean_difference": -2.3, "mean_absolute_difference_as_percent_of_the_mean_size": 50.2, "mean_absolute_difference_in_changes_between_members_as_percent_of_their_mean_size": 0.0}}}, {"quantity": "the energy of the whole removal from this site, in eV", "methods_and_checks": ["A model of a step in thermal atomic layer etching. Materials and reagents are varied systematically, so this pair needn't be a known or workable etch. Each value is the energy of its equation's right side less the left, so a large positive one is a very unfavourable step. What isn't in square brackets is a gas. Each gas is the one written molecule, though some would condense or form dimers, as those of Al and Ga do strongly. Plane-wave PAW DFT, with no zero-point terms. Learned potentials proposed the structures, r²SCAN+rVV10 converged them, and any other method is a single point on those. RPBE has no dispersion term, so can put a state that dispersion binds, as it does a large adsorbed molecule, far too high. This sort missed our check against the temperatures at which chlorosilanes and TiCl₄ begin to etch fluoride powders, which tests only an order. Over 17 cases, the energy of an atom's whole removal from one flat face in r²SCAN+rVV10 put 28 of 38 like pairs (74%) in the measured order, where the mark was 75% and chance gives 50%. Those cases rest on seven slabs, and no other ligand or sort of surface was tested. With two or more ligands on the atom, one search alone can miss a far lower form. "], "members": [{"member": "1", "note": "[surface] + HNMe₂ → [vacancy] + MgF(NMe₂) + HF. In r²SCAN+rVV10 the vacancy can heal by 1.0 eV.", "r²SCAN+rVV10": 7.66, "HSE06-D3(BJ)": 7.33, "rev-vdW-DF2": 6.82, "RPBE": 5.8, "ωB97M-V": 7.38}, {"member": "2", "note": "[surface] + 2 HNMe₂ → [vacancy] + Mg(NMe₂)₂ + 2 HF. In r²SCAN+rVV10 the vacancy can heal by 1.0 eV.", "r²SCAN+rVV10": 9.12, "HSE06-D3(BJ)": 8.73, "rev-vdW-DF2": 8.24, "RPBE": 7.26, "ωB97M-V": 8.83}], "agreement": {"margin": 0.03, "all methods but RPBE": {"on_each_member's_sign": {"agree": 2, "disagree": 0}, "on_each_pair's_order": {"agree": 1, "disagree": 0}}, "all methods": {"on_each_member's_sign": {"agree": 2, "disagree": 0}, "on_each_pair's_order": {"agree": 1, "disagree": 0}}, "HSE06-D3(BJ) against r²SCAN+rVV10": {"on_each_member's_sign": {"agree": 2, "disagree": 0}, "on_each_pair's_order": {"agree": 1, "disagree": 0}, "mean_difference": -0.36, "mean_absolute_difference_as_percent_of_the_mean_size": 4.3, "mean_absolute_difference_in_changes_between_members_as_percent_of_their_mean_size": 4.1}, "rev-vdW-DF2 against r²SCAN+rVV10": {"on_each_member's_sign": {"agree": 2, "disagree": 0}, "on_each_pair's_order": {"agree": 1, "disagree": 0}, "mean_difference": -0.86, "mean_absolute_difference_as_percent_of_the_mean_size": 10.3, "mean_absolute_difference_in_changes_between_members_as_percent_of_their_mean_size": 2.7}, "ωB97M-V against r²SCAN+rVV10": {"on_each_member's_sign": {"agree": 2, "disagree": 0}, "on_each_pair's_order": {"agree": 1, "disagree": 0}, "mean_difference": -0.285, "mean_absolute_difference_as_percent_of_the_mean_size": 3.4, "mean_absolute_difference_in_changes_between_members_as_percent_of_their_mean_size": 0.7}, "RPBE against r²SCAN+rVV10": {"on_each_member's_sign": {"agree": 2, "disagree": 0}, "on_each_pair's_order": {"agree": 1, "disagree": 0}, "mean_difference": -1.86, "mean_absolute_difference_as_percent_of_the_mean_size": 22.2, "mean_absolute_difference_in_changes_between_members_as_percent_of_their_mean_size": 0.0}}}, {"quantity": "the energy of the whole removal from the bulk crystal, in eV", "methods_and_checks": ["A model of a step in thermal atomic layer etching. Materials and reagents are varied systematically, so this pair needn't be a known or workable etch. Each value is the energy of its equation's right side less the left, so a large positive one is a very unfavourable step. What isn't in square brackets is a gas. Each gas is the one written molecule, though some would condense or form dimers, as those of Al and Ga do strongly. Plane-wave PAW DFT, with no zero-point terms. Learned potentials proposed the structures, r²SCAN+rVV10 converged them, and any other method is a single point on those. RPBE has no dispersion term, so can put a state that dispersion binds, as it does a large adsorbed molecule, far too high. This sort missed our check against the temperatures at which chlorosilanes and TiCl₄ begin to etch fluoride powders, which tests only an order. Over 17 cases, the energy of an atom's whole removal from one flat face in r²SCAN+rVV10 put 28 of 38 like pairs (74%) in the measured order, where the mark was 75% and chance gives 50%. Those cases rest on seven slabs, and no other ligand or sort of surface was tested. With two or more ligands on the atom, one search alone can miss a far lower form. "], "members": [{"member": "1", "note": "[Mg's share of the crystal] + HNMe₂ → MgF(NMe₂) + HF.", "r²SCAN+rVV10": 5.83, "HSE06-D3(BJ)": 5.61, "rev-vdW-DF2": 5.22, "RPBE": 4.47, "ωB97M-V": 5.61}, {"member": "2", "note": "[Mg's share of the crystal] + 2 HNMe₂ → Mg(NMe₂)₂ + 2 HF.", "r²SCAN+rVV10": 7.29, "HSE06-D3(BJ)": 7.01, "rev-vdW-DF2": 6.63, "RPBE": 5.92, "ωB97M-V": 7.06}], "agreement": {"margin": 0.03, "all methods but RPBE": {"on_each_member's_sign": {"agree": 2, "disagree": 0}, "on_each_pair's_order": {"agree": 1, "disagree": 0}}, "all methods": {"on_each_member's_sign": {"agree": 2, "disagree": 0}, "on_each_pair's_order": {"agree": 1, "disagree": 0}}, "HSE06-D3(BJ) against r²SCAN+rVV10": {"on_each_member's_sign": {"agree": 2, "disagree": 0}, "on_each_pair's_order": {"agree": 1, "disagree": 0}, "mean_difference": -0.25, "mean_absolute_difference_as_percent_of_the_mean_size": 3.8, "mean_absolute_difference_in_changes_between_members_as_percent_of_their_mean_size": 4.1}, "rev-vdW-DF2 against r²SCAN+rVV10": {"on_each_member's_sign": {"agree": 2, "disagree": 0}, "on_each_pair's_order": {"agree": 1, "disagree": 0}, "mean_difference": -0.635, "mean_absolute_difference_as_percent_of_the_mean_size": 9.7, "mean_absolute_difference_in_changes_between_members_as_percent_of_their_mean_size": 3.4}, "ωB97M-V against r²SCAN+rVV10": {"on_each_member's_sign": {"agree": 2, "disagree": 0}, "on_each_pair's_order": {"agree": 1, "disagree": 0}, "mean_difference": -0.225, "mean_absolute_difference_as_percent_of_the_mean_size": 3.4, "mean_absolute_difference_in_changes_between_members_as_percent_of_their_mean_size": 0.7}, "RPBE against r²SCAN+rVV10": {"on_each_member's_sign": {"agree": 2, "disagree": 0}, "on_each_pair's_order": {"agree": 1, "disagree": 0}, "mean_difference": -1.37, "mean_absolute_difference_as_percent_of_the_mean_size": 20.8, "mean_absolute_difference_in_changes_between_members_as_percent_of_their_mean_size": 0.7}}}, {"quantity": "the energy to take up the last ligand from another reagent, in eV", "methods_and_checks": ["A model of a step in thermal atomic layer etching. Materials and reagents are varied systematically, so this pair needn't be a known or workable etch. Each value is the energy of its equation's right side less the left, so a large positive one is a very unfavourable step. What isn't in square brackets is a gas. Each gas is the one written molecule, though some would condense or form dimers, as those of Al and Ga do strongly. Plane-wave PAW DFT, with no zero-point terms. Learned potentials proposed the structures, r²SCAN+rVV10 converged them, and any other method is a single point on those. RPBE has no dispersion term, so can put a state that dispersion binds, as it does a large adsorbed molecule, far too high. This sort missed our check against the temperatures at which chlorosilanes and TiCl₄ begin to etch fluoride powders, which tests only an order. Over 17 cases, the energy of an atom's whole removal from one flat face in r²SCAN+rVV10 put 28 of 38 like pairs (74%) in the measured order, where the mark was 75% and chance gives 50%. Those cases rest on seven slabs, and no other ligand or sort of surface was tested. With two or more ligands on the atom, one search alone can miss a far lower form. "], "members": [{"member": "1", "note": "[surface] + Ga(NMe₂)₃ → [Mg with 1 NMe₂] + GaF(NMe₂)₂.", "r²SCAN+rVV10": 1.76, "HSE06-D3(BJ)": 1.7, "rev-vdW-DF2": 1.74, "RPBE": 2.02, "ωB97M-V": 1.72}, {"member": "2", "note": "[Mg with 1 NMe₂] + Ga(NMe₂)₃ → [Mg with 2 NMe₂] + GaF(NMe₂)₂. With 2 NMe₂, the Mg atom has moved 3.4 Å from its site, and is already partly removed. By a learned potential, the surface with 2 NMe₂ on its Mg atom and 2 F fewer is metastable by about 0.8 eV.", "r²SCAN+rVV10": 1.89, "HSE06-D3(BJ)": 1.74, "rev-vdW-DF2": 1.75, "RPBE": 1.71, "ωB97M-V": 1.85}], "agreement": {"margin": 0.03, "all methods but RPBE": {"on_each_member's_sign": {"agree": 2, "disagree": 0}, "on_each_pair's_order": {"agree": 0, "disagree": 0, "too_close_to_tell": 1}}, "all methods": {"on_each_member's_sign": {"agree": 2, "disagree": 0}, "on_each_pair's_order": {"agree": 0, "disagree": 1}}, "HSE06-D3(BJ) against r²SCAN+rVV10": {"on_each_member's_sign": {"agree": 2, "disagree": 0}, "on_each_pair's_order": {"agree": 1, "disagree": 0}, "mean_difference": -0.105, "mean_absolute_difference_as_percent_of_the_mean_size": 5.8, "mean_absolute_difference_in_changes_between_members_as_percent_of_their_mean_size": 69.2}, "rev-vdW-DF2 against r²SCAN+rVV10": {"on_each_member's_sign": {"agree": 2, "disagree": 0}, "on_each_pair's_order": {"agree": 0, "disagree": 0, "too_close_to_tell": 1}, "mean_difference": -0.08, "mean_absolute_difference_as_percent_of_the_mean_size": 4.4, "mean_absolute_difference_in_changes_between_members_as_percent_of_their_mean_size": 92.3}, "ωB97M-V against r²SCAN+rVV10": {"on_each_member's_sign": {"agree": 2, "disagree": 0}, "on_each_pair's_order": {"agree": 1, "disagree": 0}, "mean_difference": -0.04, "mean_absolute_difference_as_percent_of_the_mean_size": 2.2, "mean_absolute_difference_in_changes_between_members_as_percent_of_their_mean_size": 0.0}, "RPBE against r²SCAN+rVV10": {"on_each_member's_sign": {"agree": 2, "disagree": 0}, "on_each_pair's_order": {"agree": 0, "disagree": 1}, "mean_difference": 0.04, "mean_absolute_difference_as_percent_of_the_mean_size": 12.1, "mean_absolute_difference_in_changes_between_members_as_percent_of_their_mean_size": 338.5}}}, {"quantity": "the energy of the whole removal from this site by that reagent, in eV", "methods_and_checks": ["A model of a step in thermal atomic layer etching. Materials and reagents are varied systematically, so this pair needn't be a known or workable etch. Each value is the energy of its equation's right side less the left, so a large positive one is a very unfavourable step. What isn't in square brackets is a gas. Each gas is the one written molecule, though some would condense or form dimers, as those of Al and Ga do strongly. Plane-wave PAW DFT, with no zero-point terms. Learned potentials proposed the structures, r²SCAN+rVV10 converged them, and any other method is a single point on those. RPBE has no dispersion term, so can put a state that dispersion binds, as it does a large adsorbed molecule, far too high. This sort missed our check against the temperatures at which chlorosilanes and TiCl₄ begin to etch fluoride powders, which tests only an order. Over 17 cases, the energy of an atom's whole removal from one flat face in r²SCAN+rVV10 put 28 of 38 like pairs (74%) in the measured order, where the mark was 75% and chance gives 50%. Those cases rest on seven slabs, and no other ligand or sort of surface was tested. With two or more ligands on the atom, one search alone can miss a far lower form. "], "members": [{"member": "1", "note": "[surface] + Ga(NMe₂)₃ → [vacancy] + MgF(NMe₂) + GaF(NMe₂)₂. In r²SCAN+rVV10 the vacancy can heal by 1.0 eV.", "r²SCAN+rVV10": 6.93, "HSE06-D3(BJ)": 6.64, "rev-vdW-DF2": 6.13, "RPBE": 4.89, "ωB97M-V": 6.68}, {"member": "2", "note": "[surface] + 2 Ga(NMe₂)₃ → [vacancy] + Mg(NMe₂)₂ + 2 GaF(NMe₂)₂. In r²SCAN+rVV10 the vacancy can heal by 1.0 eV.", "r²SCAN+rVV10": 7.65, "HSE06-D3(BJ)": 7.36, "rev-vdW-DF2": 6.85, "RPBE": 5.43, "ωB97M-V": 7.44}], "agreement": {"margin": 0.03, "all methods but RPBE": {"on_each_member's_sign": {"agree": 2, "disagree": 0}, "on_each_pair's_order": {"agree": 1, "disagree": 0}}, "all methods": {"on_each_member's_sign": {"agree": 2, "disagree": 0}, "on_each_pair's_order": {"agree": 1, "disagree": 0}}, "HSE06-D3(BJ) against r²SCAN+rVV10": {"on_each_member's_sign": {"agree": 2, "disagree": 0}, "on_each_pair's_order": {"agree": 1, "disagree": 0}, "mean_difference": -0.29, "mean_absolute_difference_as_percent_of_the_mean_size": 4.0, "mean_absolute_difference_in_changes_between_members_as_percent_of_their_mean_size": 0.0}, "rev-vdW-DF2 against r²SCAN+rVV10": {"on_each_member's_sign": {"agree": 2, "disagree": 0}, "on_each_pair's_order": {"agree": 1, "disagree": 0}, "mean_difference": -0.8, "mean_absolute_difference_as_percent_of_the_mean_size": 11.0, "mean_absolute_difference_in_changes_between_members_as_percent_of_their_mean_size": 0.0}, "ωB97M-V against r²SCAN+rVV10": {"on_each_member's_sign": {"agree": 2, "disagree": 0}, "on_each_pair's_order": {"agree": 1, "disagree": 0}, "mean_difference": -0.23, "mean_absolute_difference_as_percent_of_the_mean_size": 3.2, "mean_absolute_difference_in_changes_between_members_as_percent_of_their_mean_size": 5.6}, "RPBE against r²SCAN+rVV10": {"on_each_member's_sign": {"agree": 2, "disagree": 0}, "on_each_pair's_order": {"agree": 1, "disagree": 0}, "mean_difference": -2.13, "mean_absolute_difference_as_percent_of_the_mean_size": 29.2, "mean_absolute_difference_in_changes_between_members_as_percent_of_their_mean_size": 25.0}}}]}